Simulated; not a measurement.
{"series": "H that leaves one passivated site, to end in a nearby bond (at H114, a dangling bond on Si, backed by three Si) in a stack of HfSiO₄ on Si(001), by the charge", "what_changes": "the charge", "about": "These values are gathered from the members' own records, and the series may have further members that aren't given here. A pair of members is compared in the methods that have both. The methods disagree on it if two put it in opposite orders, each by more than any stated margin, and it's otherwise too close to tell if one is within that margin. Signs are counted likewise. A percentage is null where the mean size is within the margin. Agreement between methods doesn't show that they're right.", "quantities": [{"quantity": "the reverse barrier, in eV", "methods_and_checks": [{"for": ["no added charge"], "about": "Plane-wave PAW DFT, with waves that fade out about a cutoff of 510 eV and end at 561, the one k-point (¼, ¼, ¼) and 0.01 eV of Gaussian smearing. A learned potential proposed each route, and r²SCAN and HSE06 each relaxed its ends and its elastic band, unless a member's note says otherwise. The other hybrids are single points on HSE06's path, and the other functionals on r²SCAN's. Each member has its own lowest route, so the partner atoms can differ, as well as what the series changes. A route has a start and an end. Each is this route's own local minimum, with the reactants or the products side by side, and their lowest form can lie well under it. Against 10 measured activation energies of H₂'s reaction with dangling bonds and of the H's loss, with zero-point terms, HSE06 was 0.35 eV off on average (16% of their size). That missed our marks, but beat predicting no change between like cases. The others' mean misses were: HISS 0.36 eV (17%), r²SCAN 0.39 eV (18%). At the Si and Ge of a channel, its barriers counted from H₂ in the gas were on average 0.33 eV too low (21%), and its energies to free an H atom 0.48 eV too high (18%). Some of the measured barriers count from H₂ dissolved in the oxide, which could move that first error by 0.1 eV (6%) either way. Those are all in Si, SiGe, SiC or SiO₂, and no other material's, passivant's or step's energy was checked."}, {"for": ["+1"], "about": "Plane-wave PAW DFT, with waves that fade out about a cutoff of 510 eV and end at 561, the one k-point (¼, ¼, ¼) and 0.01 eV of Gaussian smearing. A learned potential proposed each route, and r²SCAN and HSE06 each relaxed its ends and its elastic band, unless a member's note says otherwise. The other hybrids are single points on HSE06's path, and the other functionals on r²SCAN's. Each member has its own lowest route, so the partner atoms can differ, as well as what the series changes. A route has a start and an end. Each is this route's own local minimum, with the reactants or the products side by side, and their lowest form can lie well under it. Against 10 measured activation energies of H₂'s reaction with dangling bonds and of the H's loss, with zero-point terms, HSE06 was 0.35 eV off on average (16% of their size). That missed our marks, but beat predicting no change between like cases. The others' mean misses were: HISS 0.36 eV (17%), r²SCAN 0.39 eV (18%). At the Si and Ge of a channel, its barriers counted from H₂ in the gas were on average 0.33 eV too low (21%), and its energies to free an H atom 0.48 eV too high (18%). Some of the measured barriers count from H₂ dissolved in the oxide, which could move that first error by 0.1 eV (6%) either way. Those are all in Si, SiGe, SiC or SiO₂, and no other material's, passivant's or step's energy was checked. "}], "members": [{"member": "no added charge", "note": "It breaks Si93–Si102 and Si103–H235. It forms Si93–H235 and Si102–H235.", "HSE06": 0.99, "HISS": 1.12, "r²SCAN": 0.94, "RPBE": 0.82}, {"member": "+1", "note": "It breaks Si93–Si102 and Si103–H235. It forms Si93–H235 and Si102–H235.", "HSE06": 0.93, "HISS": 1.09, "r²SCAN": 0.88}], "agreement": {"margin": 0.05, "all methods": {"on_each_member's_sign": {"agree": 2, "disagree": 0}, "on_each_pair's_order": {"agree": 0, "disagree": 0, "too_close_to_tell": 1}}, "HISS against HSE06": {"on_each_member's_sign": {"agree": 2, "disagree": 0}, "on_each_pair's_order": {"agree": 0, "disagree": 0, "too_close_to_tell": 1}, "mean_difference": 0.145, "mean_absolute_difference_as_percent_of_the_mean_size": 15.1, "mean_absolute_difference_in_changes_between_members_as_percent_of_their_mean_size": 50.0}, "r²SCAN against HSE06": {"on_each_member's_sign": {"agree": 2, "disagree": 0}, "on_each_pair's_order": {"agree": 1, "disagree": 0}, "mean_difference": -0.05, "mean_absolute_difference_as_percent_of_the_mean_size": 5.2, "mean_absolute_difference_in_changes_between_members_as_percent_of_their_mean_size": 0.0}}}, {"quantity": "the top's height over the separated reactants, with the site neutral, any molecule in the gas and any carrier at the band edge of Si, in eV", "methods_and_checks": [{"for": ["no added charge"], "about": "Plane-wave PAW DFT, with waves that fade out about a cutoff of 510 eV and end at 561, the one k-point (¼, ¼, ¼) and 0.01 eV of Gaussian smearing. A learned potential proposed each route, and r²SCAN and HSE06 each relaxed its ends and its elastic band, unless a member's note says otherwise. The other hybrids are single points on HSE06's path, and the other functionals on r²SCAN's. Each member has its own lowest route, so the partner atoms can differ, as well as what the series changes. A route has a start and an end. Each is this route's own local minimum, with the reactants or the products side by side, and their lowest form can lie well under it. Against 10 measured activation energies of H₂'s reaction with dangling bonds and of the H's loss, with zero-point terms, HSE06 was 0.35 eV off on average (16% of their size). That missed our marks, but beat predicting no change between like cases. The others' mean misses were: HISS 0.36 eV (17%), r²SCAN 0.39 eV (18%). At the Si and Ge of a channel, its barriers counted from H₂ in the gas were on average 0.33 eV too low (21%), and its energies to free an H atom 0.48 eV too high (18%). Some of the measured barriers count from H₂ dissolved in the oxide, which could move that first error by 0.1 eV (6%) either way. Those are all in Si, SiGe, SiC or SiO₂, and no other material's, passivant's or step's energy was checked."}, {"for": ["+1"], "about": "Plane-wave PAW DFT, with waves that fade out about a cutoff of 510 eV and end at 561, the one k-point (¼, ¼, ¼) and 0.01 eV of Gaussian smearing. A learned potential proposed each route, and r²SCAN and HSE06 each relaxed its ends and its elastic band, unless a member's note says otherwise. The other hybrids are single points on HSE06's path, and the other functionals on r²SCAN's. Each member has its own lowest route, so the partner atoms can differ, as well as what the series changes. A route has a start and an end. Each is this route's own local minimum, with the reactants or the products side by side, and their lowest form can lie well under it. Against 10 measured activation energies of H₂'s reaction with dangling bonds and of the H's loss, with zero-point terms, HSE06 was 0.35 eV off on average (16% of their size). That missed our marks, but beat predicting no change between like cases. The others' mean misses were: HISS 0.36 eV (17%), r²SCAN 0.39 eV (18%). At the Si and Ge of a channel, its barriers counted from H₂ in the gas were on average 0.33 eV too low (21%), and its energies to free an H atom 0.48 eV too high (18%). Some of the measured barriers count from H₂ dissolved in the oxide, which could move that first error by 0.1 eV (6%) either way. Those are all in Si, SiGe, SiC or SiO₂, and no other material's, passivant's or step's energy was checked. "}], "members": [{"member": "no added charge", "note": "It breaks Si93–Si102 and Si103–H235. It forms Si93–H235 and Si102–H235.", "HSE06": 2.54, "HISS": 2.82, "r²SCAN": 2.43, "RPBE": 2.28}, {"member": "+1", "note": "It breaks Si93–Si102 and Si103–H235. It forms Si93–H235 and Si102–H235.", "HSE06": 2.2, "HISS": 2.19, "r²SCAN": 2.3}], "agreement": {"margin": 0.05, "all methods": {"on_each_member's_sign": {"agree": 2, "disagree": 0}, "on_each_pair's_order": {"agree": 1, "disagree": 0}}, "HISS against HSE06": {"on_each_member's_sign": {"agree": 2, "disagree": 0}, "on_each_pair's_order": {"agree": 1, "disagree": 0}, "mean_difference": 0.135, "mean_absolute_difference_as_percent_of_the_mean_size": 6.1, "mean_absolute_difference_in_changes_between_members_as_percent_of_their_mean_size": 85.3}, "r²SCAN against HSE06": {"on_each_member's_sign": {"agree": 2, "disagree": 0}, "on_each_pair's_order": {"agree": 1, "disagree": 0}, "mean_difference": -0.005, "mean_absolute_difference_as_percent_of_the_mean_size": 4.4, "mean_absolute_difference_in_changes_between_members_as_percent_of_their_mean_size": 61.8}}}]}